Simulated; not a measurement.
{"formula": "La3Ag4Sn4", "space_group": "Immm", "property": "plasma frequency and Fermi velocity", "method": {"name": "r²SCAN", "program": "The DFT code and BoltzTraP2 26.3.1", "known_error": "In our tests on 28 metals, its plasma frequencies missed the measured ones by 13% in the median and were mostly too high, most of all in the magnets Fe and FeSn, at 1.7 and 2.6 times the measured."}, "notes": ["BoltzTraP2 interpolated the bands from 2349 irreducible k-points. The sums over the Fermi surface are at 300 K, without spin–orbit coupling. The plasma frequency is Drude's, unscreened. All electrons are taken to have one mean free path λ, which isn't calculated. Correlations that make electrons heavier are left out."], "values": {"plasma_frequency_eV": 2.73, "rms_fermi_velocity_1e5_m_per_s": 5.5, "resistivity_times_mean_free_path_1e-16_ohm_m2": 38.2, "lowest_plasma_frequency_eV": 2.13, "highest_plasma_frequency_eV": 3.38, "resistivity_times_mean_free_path_along_best_axis_1e-16_ohm_m2": 26.4, "resistivity_times_mean_free_path_along_worst_axis_1e-16_ohm_m2": 58.2}, "structure": {"cell": {"a": 4.753, "b": 7.442, "c": 15.787}, "sites": [["La", "2a", 0, 0, 0], ["La", "4j", 0.5, 0, 0.3683], ["Ag", "8l", 0, 0.3088, 0.3317], ["Sn", "4h", 0, 0.1919, 0.5], ["Sn", "4i", 0, 0, 0.2164]], "relaxed_in": "r²SCAN", "starting_structure": "a calculated one from the Materials Project"}, "ground_state": {"method": "r²SCAN", "program": "dft", "energy_above_hull_meV_per_atom": 0, "magnetic_order": "none"}, "notes_on_the_results": {"notes": ["The plasma frequency is 3.38 eV along a, 2.52 along b and 2.13 along c, with a root mean square of 2.73. On their own k-mesh, these sums have 0.24 states per eV and atom at the Fermi level.", "The resistivity times λ is 26.4 × 10⁻¹⁶ Ω m² along a, 42.6 along b and 58.2 along c, with a harmonic mean of 38.2."]}, "run_times": {"this_property": ["r²SCAN single point with band energies, 10 runs (11 atoms, 160 k-points): from 10 s (bands at 65 k-points) to 58 s (bands at 1,174 k-points) on 16 vCPUs (AMD EPYC), summing to 5.7 min.", "BoltzTraP2, band interpolation and Boltzmann transport, 5 runs (11 atoms): from 3 s (4 bands, 65 irreducible k-points) to 34 s (5 bands, 2,349 irreducible k-points) on 4 vCPUs (AMD EPYC), summing to 51 s.", "Together these used 95 vCPU-minutes."]}}